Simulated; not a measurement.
{"formula": "Rb3TiOF5", "space_group": "I4mm", "property": "effective masses", "method": {"name": "r²SCAN without spin–orbit coupling or phonons, as the bare bands' conductivity masses, averaged over each edge's carriers at 300 K", "program": "The DFT code and BoltzTraP2 26.3.1"}, "notes": ["A carrier's mass is the harmonic mean over directions.", "The distance to the next band is the least at one k-point, among the states within 0.1 eV of the edge.", "A density-of-states mass gives the effective density of states at 300 K, and can lie under the conductivity mass where a band isn't parabolic.", "Values are capped at 50 mₑ. A heavier mass is only rough, and the interpolation's noise can make it far too light.", "Coordinates of k are in the reciprocal axes of the conventional cell.", "The remaining notes are on the crystal's structure and ground state.", "In a wide-gap oxide of Ti, V, Nb, Ta, Mo or W, the gap in r²SCAN is typically 0 to 15% below the measured edge of absorption, by our tests."], "caution": "Some of these results are doubtful; see the notes after them.", "structure": {"cell": {"a": 6.41, "c": 9.167}, "sites": [["Rb", "2a", 0, 0, 0], ["Rb", "4b", 0, 0.5, 0.2382], ["Ti", "2a", 0, 0, 0.4863], ["O", "2a", 0, 0, 0.3007], ["F", "2a", 0, 0, 0.7152], ["F", "8c", 0.2114, 0.2114, 0.5128]], "relaxed_in": "r²SCAN", "starting_structure": "a calculated one from the Open Quantum Materials Database"}, "values": {"electron_mass_mₑ": 20, "electron_masses_by_direction_mₑ": {"in the ab plane": 14, "along c": "over 50"}, "electron_density_of_states_mass_mₑ": 17, "effective_density_of_conduction_states_at_300_K_per_cm3": 1.7e+21, "conduction_bottom_at": "zone-boundary point k = (0, 0, 1)", "distance_to_the_next_conduction_band_eV": 0.67, "hole_mass_mₑ": 12, "hole_masses_by_direction_mₑ": {"in the ab plane": 19, "along c": 6.9}, "hole_density_of_states_mass_mₑ": 20, "effective_density_of_valence_states_at_300_K_per_cm3": 2.2e+21, "valence_top_at": "Γ", "distance_to_the_next_valence_band_eV": 0.0}, "ground_state": {"method": "r²SCAN", "program": "dft", "energy_above_hull_meV_per_atom": 0, "magnetic_order": "none"}, "notes_on_the_results": {"notes": ["The conduction band comes within 0.02 eV of its bottom at Γ too.", "Electrons, whose edge lies at the zone-boundary point k = (0, 0, 1): 13.7 mₑ in the ab plane and 3300 along c, with a harmonic mean of 20.5. Their band comes within 0.02 eV of that edge at Γ, where the gap counts as direct. Their density-of-states mass, with all bands and valleys, is 16.6 mₑ. At the edge's own wavevector, the next band lies 0.99 eV higher. Among the states within 0.1 eV of the edge, that vertical distance falls to about 0.67 eV.", "Two bands meet at the valence top, to within 5 meV."], "on_the_method": {"known_error": "We have no test on bands as narrow as its electrons' and holes', whose masses depend strongly on the functional, and whose real carriers often hop as small polarons."}}, "run_times": {"this_property": ["r²SCAN single point with band energies (10 atoms, 75 k-points, bands at 40 k-points): 12 s on 4 vCPUs (AMD EPYC).", "r²SCAN single point with band energies, 4 runs (10 atoms, 75 k-points): from 12 s (bands at 233 k-points) to 34 s (bands at 320 k-points) on 16 vCPUs, summing to 73 s.", "BoltzTraP2, band interpolation and Boltzmann transport (10 atoms, 4 bands, 497 irreducible k-points): 5 s on 4 vCPUs (Intel Xeon).", "Together these used 21 vCPU-minutes."]}}